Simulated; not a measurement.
{"formula": "La3TiIn12", "space_group": "P4/mmm", "property": "magnetic moments under pressure", "method": {"name": "r²SCAN, from cells of slightly less and more volume with the shape and atoms relaxed, at 0 K", "program": "dft", "known_error": "In our tests of r²SCAN on three strongly magnetic metals, the net moment's fall with pressure was within 12% of the measured one in two of them, but three times too small in YFe₂, and in 29 crystals whose d ln m/d ln V was 1 or more, another meta-GGA found no magnetic order in half, and typically differed by a factor of two in the rest."}, "caution": "The crystal's structure or ground state is in some doubt; see the notes after the results.", "structure": {"cell": {"a": 4.699, "c": 18.597}, "sites": [["La", "1a", 0, 0, 0], ["La", "2g", 0, 0, 0.2623], ["Ti", "1b", 0, 0, 0.5], ["In", "1c", 0.5, 0.5, 0], ["In", "1d", 0.5, 0.5, 0.5], ["In", "2h", 0.5, 0.5, 0.2543], ["In", "4i", 0, 0.5, 0.1301], ["In", "4i", 0, 0.5, 0.391]], "relaxed_in": "r²SCAN", "starting_structure": "a calculated one from the Alexandria database"}, "values": {"log_moment_slope_with_log_volume": 2.3, "hydrostatic_bulk_modulus_GPa": 56.5}, "ground_state": {"method": "r²SCAN", "program": "dft", "energy_above_hull_meV_per_atom": 45, "magnetic_order": "antiferromagnetic"}, "notes_on_the_results": {"notes": ["With 2% less and more volume (steps of 0.02 in ln V), and the shape and atoms relaxed, in the same magnetic order, the pressure changes by +1.18 and −1.08 GPa, which is a bulk modulus of 56.5 GPa. Each 1% of volume changes a by 0.33% and c by 0.34%.", "The integral of the spin density's size, which is 0.11 μB per atom, changes by −4.90% when squeezed and by +4.29% when stretched, so d ln m/d ln V is 2.30.", "The remaining notes are on the crystal's structure and ground state.", "Only some starts reach its moments, and DFT often gives such a metal moments that the real one lacks, so this one's may not be real."]}, "run_times": {"this_property": ["r²SCAN relaxation in a fixed cell, 5 runs (32 atoms, 128 k-points, spin-polarised): from 94 s (2 steps) to 2.7 min (4 steps) on 16 vCPUs (Intel Xeon), summing to 11 min."]}}